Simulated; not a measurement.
{"formula": "PbCdO3", "space_group": "Pnma", "property": "effective masses", "method": {"name": "r²SCAN without spin–orbit coupling or phonons, as the bare bands' conductivity masses, averaged over each edge's carriers at 300 K", "program": "The DFT code and BoltzTraP2 26.3.1"}, "notes": ["A carrier's mass is the harmonic mean over directions.", "The distance to the next band is the least at one k-point, among the states within 0.1 eV of the edge.", "Coordinates of k are in the reciprocal axes of the conventional cell.", "The remaining notes are on the crystal's structure and ground state.", "The gap of an oxide of Zn, Cd, In or tetravalent Sn in r²SCAN is often half the real one."], "caution": "Some of these results are doubtful; see the notes after them.", "structure": {"cell": {"a": 5.763, "b": 8.224, "c": 5.644}, "sites": [["Pb", "4a", 0, 0, 0], ["Cd", "4c", 0.0494, 0.25, 0.4902], ["O", "4c", 0.4245, 0.25, 0.6274], ["O", "8d", 0.1881, 0.5698, 0.684]], "relaxed_in": "r²SCAN", "starting_structure": "a calculated one from the Materials Cloud three-dimensional crystals database, as copied in the data set Massive Atomic Diversity"}, "values": {"electron_mass_mₑ": 0.13, "electron_masses_by_direction_mₑ": {"along b": 0.11, "along c": 0.14, "along a": 0.16}, "electron_density_of_states_mass_mₑ": 0.13, "effective_density_of_conduction_states_at_300_K_per_cm3": 1.2e+18, "conduction_bottom_at": "Γ", "distance_to_the_next_conduction_band_eV": 2.86, "hole_mass_mₑ": 4.7, "hole_masses_by_direction_mₑ": {"along c": 4.1, "along a": 4.5, "along b": 5.9}, "hole_density_of_states_mass_mₑ": 7.7, "effective_density_of_valence_states_at_300_K_per_cm3": 5.3e+20, "valence_top_at": "near k = (0, 0.12, 0)", "distance_to_the_next_valence_band_eV": 0.0}, "ground_state": {"method": "r²SCAN", "program": "dft", "energy_above_hull_meV_per_atom": 26, "magnetic_order": "none"}, "notes_on_the_results": {"notes": ["The gap of these bands, 0.17 eV, is well under HSE06's with spin–orbit coupling, 0.79, so a light band's mass is probably too light.", "The remaining notes are on the crystal's structure and ground state.", "The crystal lies 26 meV per atom above another structure of this formula, one built by analogy with a form of CdSnO₃, in space group R-3."], "on_the_method": {"known_error": "We have no test on bands as narrow as its holes', whose masses depend strongly on the functional, and whose real carriers often hop as small polarons."}}, "run_times": {"this_property": ["r²SCAN single point with band energies, 6 runs (20 atoms, 90 k-points): from 11 s (bands at 45 k-points) to 22 s (bands at 320 k-points) on 16 vCPUs (AMD EPYC), summing to 1.7 min.", "r²SCAN single point with band energies (20 atoms, 90 k-points, bands at 1 k-point): 14 s on 4 vCPUs (AMD EPYC).", "BoltzTraP2, band interpolation and Boltzmann transport (20 atoms, 11 bands, 601 irreducible k-points): 19 s on 4 vCPUs (Intel Xeon).", "Together these used 30 vCPU-minutes."]}}